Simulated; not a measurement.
{"formula": "Cu2Te2O5Cl2", "space_group": "P-4", "property": "orbital make-up of the electronic states", "method": {"name": "r²SCAN+U (U = 3 eV on Cu), with Löwdin's projections of the states", "program": "our DFT code", "known_error": "In our tests on eleven compounds of Cr to Ni, VASP's U, which acts on other orbitals than our DFT code's, gave the d states 1 to 9 points more of the valence edge, in one made the lowest empty state another band's, and moved the d states' centre up by up to 0.4 eV and the anion's p down by up to 0.6 in the five where those were compared, while another choice of orbitals often changes a share by 10 to 60% of itself."}, "notes": ["Our DFT code projects the states on free atoms' orbitals, made orthogonal by Löwdin's method, and our own script averages over energy, so counts and shares are approximate.", "A shell's centre is the mean energy of the middle 80% of its filled states, over all its element's atoms, and its marks are the means around their 10% and 90% points. Its count includes its share of the bonds, so a formally empty shell has one too.", "What a shell has below the lowest energy that is counted, as in the 2s bands of N, O and F, is left out, so its count can be short.", "Energies are from the valence-band top, and states are counted down to −12 eV, or −17 for Te 5s. A shell may have gaps between its marks, so its centre is a mean and needn't be a level. Weight in a distant band can pull a mark far out, and the centre too.", "The U lowers the filled states of the shell that it acts on and raises the empty ones, so these figures depend on its size.", "The shares of the highest filled and the lowest empty state are means over any states that are degenerate with them. Those within 0.3 eV can differ, since a flatter band nearby can outweigh that state.", "The rest of the states lies in shells that aren't named, such as most elements' outer s, or in no orbital, as between the atoms. Most metals' empty p shells aren't projected on, so their neighbours' counts and shares take in part of that weight.", "These states are calculated without spin–orbit coupling, which would split Te 5p.", "The remaining notes are on the crystal's structure and ground state.", "In our tests on ten oxides and oxychlorides of divalent Cu, the gap in r²SCAN with a U missed measured ones by 0.4 eV on average, and was from 1.0 too narrow to 0.4 too wide.", "r²SCAN+U can choose the wrong magnetic order, or give one to a crystal that really has none."], "caution": "The crystal's structure or ground state is in some doubt; see the notes after the results.", "structure": {"cell": {"a": 7.697, "c": 6.335}, "sites": [["Cu", "4h", 0.0426, 0.2273, 0.1549], ["Te", "4h", 0.1448, 0.3251, 0.6389], ["Cl", "4h", 0.2696, 0.405, 0.185], ["O", "2g", 0, 0.5, 0.7724], ["O", "4h", 0.0306, 0.7339, 0.4449], ["O", "4h", 0.0783, 0.1678, 0.857]], "relaxed_in": "r²SCAN+U (U = 3 eV on Cu)", "starting_structure": "a measured one from the Crystallography Open Database"}, "values": {"filled_shells": {"Cu 3d": {"electrons_per_atom": 9.2, "centre_eV": -3.36, "lower_mark_eV": -5.4, "upper_mark_eV": -1.6}, "Te 5s": {"electrons_per_atom": 1.4, "centre_eV": -8.46, "lower_mark_eV": -11.2, "upper_mark_eV": -1.4}, "Te 5p": {"electrons_per_atom": 1.9, "centre_eV": -4.51, "lower_mark_eV": -6.8, "upper_mark_eV": -1.4}, "Cl 3p": {"electrons_per_atom": 5.6, "centre_eV": -1.38, "lower_mark_eV": -3.5, "upper_mark_eV": -0.3}, "O 2p": {"electrons_per_atom": 5.0, "centre_eV": -3.27, "lower_mark_eV": -6.8, "upper_mark_eV": -0.9}}, "shares_within_0.3_eV_of_the_valence_band_top_percent": {"Cl 3p": 43, "O 2p": 36, "Cu 3d": 13, "Te 5s": 3, "Te 5p": 3, "the rest": 2}, "shares_within_0.3_eV_of_the_conduction_band_bottom_percent": {"Cu 3d": 61, "O 2p": 19, "Cl 3p": 11, "Te 5p": 4, "the rest": 5}, "shares_of_the_highest_filled_state_percent": {"O 2p": 41, "Cl 3p": 36, "Cu 3d": 15, "Te 5s": 3, "Te 5p": 3, "the rest": 2}, "shares_of_the_lowest_empty_state_percent": {"Cu 3d": 62, "O 2p": 15, "Cl 3p": 12, "Te 5p": 5, "the rest": 6}}, "ground_state": {"method": "r²SCAN+U", "program": "our DFT code", "energy_above_hull_meV_per_atom": 0, "magnetic_order": "antiferromagnetic"}, "notes_on_the_results": {"notes": ["The remaining notes are on the crystal's structure and ground state.", "The electrons with a U may settle in several states, and this is the lowest that a search found in this cell."]}, "run_times": {"this_property": ["Our DFT code, r²SCAN+U single point with density of states (44 atoms, 48 k-points, 320-point k-mesh for the density of states, spin-polarised): 19 min on 16 vCPUs (Intel Xeon)."]}}